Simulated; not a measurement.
{"formula": "Er2CdGe2", "space_group": "P4/mbm", "property": "band gap", "method": {"name": "HSE06, without phonons or spin–orbit coupling", "program": "our DFT code", "known_error": "In our tests HSE06 closed several narrow gaps, of up to 0.3 eV, and an optical one of 0.75 eV. A zero can also be false where the real crystal has a lower symmetry."}, "notes": ["The remaining notes are on the crystal's structure and ground state.", "Er is calculated as trivalent, with its 4f electrons held in the core, so their moment and levels are left out. Its PAW file is pslibrary's, regenerated with an added f projector that was set by agreement with VASP."], "values": {"band_gap_eV": 0.0}, "structure": {"cell": {"a": 7.218, "c": 4.142}, "sites": [["Er", "4g", 0.1781, 0.6781, 0], ["Cd", "2b", 0, 0, 0.5], ["Ge", "4h", 0.3782, 0.8782, 0.5]], "relaxed_in": "r²SCAN", "starting_structure": "a calculated one from the Materials Project"}, "ground_state": {"method": "r²SCAN", "program": "our DFT code", "energy_above_hull_meV_per_atom": 0, "band_gap_eV": 0.0, "magnetic_order_without_4f_moments": "none"}, "run_times": {"this_property": ["Our DFT code, HSE06 single point with band energies (10 atoms, 64 k-points, bands at 6 k-points): 2.6 min on 16 vCPUs (AMD EPYC)."]}}